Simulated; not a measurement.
{"material": "an amorphous solid of 6.2% H, 49.5% N, 44.3% Si by atoms, at 2.8 g/cm³", "nominal_atomic_percent": {"H": 6.2, "N": 49.5, "Si": 44.3}, "how_its_cells_were_made": "Learned potentials (NEPs) cooled 6 melts of about 106 atoms (starting temperature 4000 K) at 8.8 to 140 K/ps, at the stated density. Of several coolings of each, the amorphous one of lowest energy was annealed by the learned potential PET-MAD. The amorphous ones were 1 from NEP89 and 5 from the NEP fitted to PBEsol. VASP, in r²SCAN+rVV10 without spin, then relaxed each glass's atoms at 0 K. Springs hindered gas molecules from forming while it was hot. The density is an input. So fast a quench leaves far more dangling bonds than a real film has, and the composition may really crystallise or unmix.", "cell": "Number 1 of 6. One cell's values scatter about the glass's.", "atoms_in_the_cell": {"H": 7, "N": 53, "Si": 47}, "structure": {"method": "A learned potential's quench, last relaxed in r²SCAN+rVV10 by our DFT code.", "cubic_cell_side_angstrom": 10.706, "positions_angstrom": {"H": [[3.82, 2.78, 1.99], [7.22, 1.18, 5.69], [4.1, 6.73, 9.11], [3.84, 5.73, 0.77], [2.2, 4.43, 9.05], [0.9, 1.04, 5.27], [3.72, 3.86, 9.41]], "N": [[6.36, 3.36, 5.39], [9.67, 4.85, 0.4], [1.82, 3.35, 4.42], [10.19, 10.63, 1.26], [1.29, 5.36, 6.91], [0.71, 9.2, 9.48], [7.48, 6.24, 1.79], [3.83, 4.85, 5.77], [1.79, 4.42, 1.65], [3.58, 9.41, 3.35], [6.64, 2.48, 2.23], [10.24, 9.47, 6.83], [1.65, 0.76, 2.87], [10.55, 2.65, 2.6], [5.08, 6.61, 9.41], [8.4, 8.81, 2.74], [1.5, 6.51, 10.52], [4.63, 1.13, 7.86], [9.98, 7.74, 0.78], [8.48, 3.88, 3.77], [10.54, 3.79, 8.65], [2.77, 3.95, 9.73], [7.92, 7.78, 7.58], [5.87, 2.05, 10.24], [2.23, 10.43, 7.27], [3.44, 1.07, 5.11], [7.52, 8.08, 10.53], [0.18, 5.46, 3.76], [5.89, 0.1, 3.77], [9.96, 6.52, 8.95], [5.79, 9.44, 9.46], [3.49, 2.37, 1.13], [8.55, 0.76, 3.46], [2.16, 2.64, 7.08], [10.52, 1.06, 8.37], [7.47, 5.57, 9.52], [2.44, 7.0, 2.49], [1.8, 9.35, 1.26], [8.29, 10.32, 8.8], [3.68, 0.03, 10.23], [4.55, 8.3, 1.01], [7.34, 10.65, 1.04], [4.93, 6.84, 3.69], [3.29, 7.6, 6.33], [7.65, 6.83, 4.61], [8.7, 2.27, 10.34], [6.3, 5.78, 6.88], [9.22, 5.6, 6.39], [0.77, 2.32, 0.22], [7.84, 9.54, 5.55], [5.34, 3.89, 8.09], [7.46, 2.09, 7.9], [1.01, 8.75, 4.02]], "Si": [[10.52, 6.32, 10.59], [0.49, 2.49, 7.67], [5.79, 2.27, 8.52], [3.65, 9.23, 6.78], [6.54, 6.12, 3.39], [0.6, 10.18, 8.02], [8.37, 7.69, 1.42], [1.97, 7.83, 9.34], [9.64, 4.8, 4.84], [0.09, 8.33, 5.48], [8.61, 8.3, 4.44], [9.94, 2.72, 5.8], [2.22, 3.25, 0.44], [5.37, 4.4, 6.39], [0.49, 1.34, 1.67], [6.02, 5.44, 8.58], [0.27, 9.25, 0.47], [7.28, 9.85, 10.14], [5.6, 7.95, 10.36], [3.12, 1.21, 6.86], [8.71, 10.41, 2.1], [4.34, 10.34, 4.6], [9.32, 2.31, 3.71], [2.44, 5.94, 1.16], [10.39, 5.31, 7.72], [4.48, 10.28, 8.71], [1.94, 1.6, 4.37], [0.91, 4.03, 3.06], [3.98, 7.86, 2.62], [10.12, 3.32, 10.33], [7.73, 6.51, 6.34], [4.54, 1.22, 0.46], [7.38, 0.15, 4.61], [8.79, 1.28, 8.86], [1.43, 6.91, 3.99], [8.55, 9.37, 7.2], [1.91, 9.74, 2.95], [8.3, 7.03, 9.08], [2.25, 4.1, 6.02], [1.65, 7.15, 6.93], [3.16, 9.2, 0.2], [6.07, 0.76, 2.12], [7.18, 2.77, 0.51], [6.79, 3.74, 3.62], [3.6, 6.46, 5.0], [7.71, 2.65, 6.3], [7.89, 5.02, 0.48]]}}, "density": {"method": "It's an input.", "g_per_cm3": 2.8}, "pressure": {"method": "The static pressure at that density, in r²SCAN+rVV10 by our DFT code.", "known_error": "It was within 1.5 GPa of VASP's in 19 films. It depends on the quench, and isn't a prediction of a deposited film's stress.", "gpa": -6.6}, "thermal_conductivity": {"method": "Calculated by the harmonic theory of Allen and Feldman, in r²SCAN+rVV10 without spin, by our plane-wave PAW DFT code. That relaxed the cell's atoms again at its volume, to 0.003 eV/Å, and found its force constants by perturbation theory, at 500 eV and the k-point (¼, ¼, ¼). They were interpolated to 4×4×4 wavevectors. The long-ranged forces of the Born charges are left out in this cell, where the filled and empty levels at that k-point, which may be a defect's, lie within 0.5 eV, and the levels there are smeared by 0.05 eV. A mode's diffusivity sums its couplings to the others by the heat flux, and we gave that sum's delta function a Gaussian's standard deviation of 1.6 meV, which is four spacings of the lower half of the modes. The modes have Bose–Einstein statistics, and the structure is frozen at every temperature. Anharmonicity, the long free paths of sound waves, any electrons' heat and a film's interfaces are left out.", "known_error": "It failed its check, and can read far too low. For 17 films of silicon nitride, silicon and carbon at room temperature, it gave a median 0.7 of the measured value, and 0.4 to 1.0 for eight in ten. It told them apart no better than one constant does. Hydrogenated silicon came out at a third of the measured value, and a bulk diamond-like carbon at under a tenth. Three carbon films read 0.8 to 1.5 at room temperature, and 0.4 to 0.9 at 100 K.", "cautions": ["Some of these results are doubtful; see the notes after them."], "at_300_k_w_per_m_k": 1.29, "along_x_y_and_z_at_300_k_w_per_m_k": [1.13, 1.39, 1.36], "by_temperature_w_per_m_k": {"100 K": 0.505, "150 K": 0.803, "200 K": 1.02, "250 K": 1.18, "300 K": 1.29, "400 K": 1.44, "500 K": 1.52, "600 K": 1.57}, "notes_on_the_results": {"cautions": ["In this cell, halving or doubling the Gaussian changes the value at 100 K by 22%."]}}, "run_times": ["r²SCAN+rVV10 relaxation, perturbation theory and Allen–Feldman sums in our DFT code (107 atoms): 569 s on 16 vCPUs (AMD EPYC)."]}